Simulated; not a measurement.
{"film": "amorphous InGaZnO₄ (cooled at 3 K/ps)", "defect": "one added H", "method": "Plane-wave PAW DFT in VASP 6.6.1, with the potentials In_d, Ga_d_GW, Zn, O and H, at 450 eV, in a periodic amorphous cell of about 72 metal atoms, made self-consistent at the one k-point (¼, ¼, ¼). Each run begins with a rough one in PBEsol, which in a charged cell gives a BRMIX warning, as it starts from neutral atoms. Every run is a single point at a structure that r²SCAN relaxed in our DFT code, in a cell that a learned potential had quenched. A defect's structure is a minimum from a search about one site. It needn't be the lowest there, nor its charge the stable one. The cell has one defect for about 100 O, and a uniform background cancels any charge. Its O are matched to the perfect film's by the least movement, which also names any vacant site, and a distance from the defect is from the nearest of that site and its H. r²SCAN and LAK are meta-GGAs, and HSE06 is a screened hybrid. A shift is a core electron's binding energy, as XPS sees it, less its element's mean in the perfect cell. An initial-state shift has no hole, and is that of the depth of r²SCAN's 1s level, for the metals too. A shift with the hole comes from the cost in total energy of taking an electron from one atom's O 1s, In 3d, Ga 2p or Zn 2p shell and out of the cell, while the valence electrons relax, without spin, and the atoms and the other core electrons are held. That cost less the 1s level's depth is set against its mean over eight O, or two atoms of that metal, drawn at random from the perfect cell, and the difference is added to the initial-state shift. A defect's cell is aligned with the perfect one on the levels of the half of the atoms that lie furthest from the defect. The atoms described are any hydroxyl's O, the nearest metal to any H on metal and, where electrons are trapped, the nearby metal or pair of metals whose spheres gain most s electrons in r²SCAN. Beside an H, those must also match the metals that hold the electrons in our DFT code. If that leaves no O or no metal, the most changed one is added, which is that within 4 Å whose 1s level the defect moves most, up or down. In, Ga and Zn count as bonded to O within 2.65, 2.35 and 2.5 Å, and to H within 2.45, 2.2 and 2.25, and H to O within 1.3.", "film's_making": "The film is modelled by 8 cubic, periodic and stoichiometric cells of 168 atoms, with no surface and no hydrogen of their own. A learned potential cooled each from a melt, at 3 K/ps from 1,900 to 700 K, at no pressure. r²SCAN relaxed the cells to zero pressure, though a cube keeps a shear stress of about 1 GPa, and aged them: it put a vacancy (neutral, and +2) or a proton at each O, or a hydride beside each metal atom, relaxed, undid that and relaxed again, and kept any form that was over 0.04 eV lower with no O–O or metal–metal bond. A wider search can still find lower ones. A sputtered or ALD film isn't made so, and its structure may differ.", "known_errors": "An initial-state shift can have the wrong sign beside a defect: in our first 450 or so defects, r²SCAN's hole added 0.4 to 1.0 eV at a hydroxyl, and took 0.3 to 1.0 eV from a metal with trapped electrons, 0.2 ± 0.1 from a hydride's metal and 0.1 ± 0.2 from an O beside a vacancy. Beside a charged defect that was alone, with no free carriers, the shifts would be roughly 0.2 eV higher for each positive charge and lower for each negative one, which can be 100% of them, and that isn't added. The few drawn atoms leave the zero of the shifts with a hole unsure by about 0.04 eV, or 8% of a shift of 0.5 eV. In five defects' cells, a cutoff of 600 eV or four k-points moved r²SCAN's shifts by at most 0.01 eV, or 2% of their mean size. Between gases, such shifts were within about 5% of those of PySCF with all electrons, though each metal had only two or three gases. No larger cell was tried, and no second code has repeated a film.", "lab_check": "Against hydroxyls' measured O 1s shifts in eight crystalline hydroxides and oxyhydroxides, r²SCAN's were 14% (0.16 eV) off on average, mostly too small, which passes our bar of 25%. LAK's and HSE06's were 12% off. In amorphous InGaZnO₄, ZnGa₂O₄ and ZnAl₂O₄, seven separations of O 1s from a metal's line, less the same in that metal's own oxide, were 92% (0.23 eV) off in r²SCAN, which misses that bar, though the sources themselves scatter by 0.1 to 0.3 eV. The shifts of metal–metal bonds in GaSe and InSe had the right sign and were 33% too small, but are too few for a test. No shift at a vacancy or a hydride was checked.", "series": "XPS shifts: added H atoms in amorphous InGaZnO₄ (cooled at 3 K/ps)", "cell": {"name": "cell 6, site 91", "atoms_with_no_defect": "In24 Ga24 Zn24 O96", "side_Å": 12.9, "film's_density_g/cm³": 5.88}, "charge": "−1", "hydrogen_is": "a hydroxyl", "atoms_within_4_Å_of_the_defect_or_described_below,_by_their_numbers_in_this_cell,_xyz_in_Å": "H 168: 0.00 0.00 0.00; O 105: 0.59 0.12 0.75; O 78: -1.53 -0.71 -1.22; Zn 52: -0.59 0.65 2.29; In 19: 2.32 0.93 -0.09; Zn 69: -0.99 -2.28 -0.34; In 21: -2.51 0.46 0.49; Zn 55: -0.38 0.24 -2.56; O 83: 1.12 1.29 -2.01; O 131: 0.30 -3.21 0.73; O 113: 1.69 2.99 0.27; O 103: -0.94 2.63 2.07; O 91: 3.26 -0.51 -1.20; O 111: 3.05 -1.56 1.47; O 115: 0.68 0.69 3.72; O 125: -3.32 1.56 -1.21; O 107: 0.06 -1.38 -3.66; Ga 47: 0.63 3.49 1.68", "about_this_form": ["In r²SCAN this form's highest filled level lies over the conduction edge or within 0.3 eV of it, so in a larger cell the band may take its electrons.", "Its H is bonded as at charge +1, and metals nearby trap the two further electrons. Except in Ga-rich films with no In, such forms nearly always lie over their site's form at +1 in HSE06, even with the Fermi level at the conduction edge.", "The film doesn't go back once this defect is undone, so its changes include a lasting rearrangement."], "atoms": [{"line": "O 1s of atom 105", "is": "a hydroxyl's O", "neighbours_(and_how_many_O_each_metal_has)": "Zn at 2.00 Å (3 O), In at 2.08 Å (6 O); H at 0.967 Å", "from_the_defect_Å": 0.97, "in_the_perfect_film": "Zn at 1.88 Å (3 O), In at 2.11 Å (5 O), In at 2.17 Å (5 O), Zn at 2.43 Å (5 O)", "moved_from_there_Å": 0.55, "initial-state_shift_in_r²SCAN_eV": 0.03, "of_which_the_change_from_the_perfect_film_eV": -0.24, "shift_with_the_hole_eV": {"r²SCAN": 0.61, "LAK": 0.7, "HSE06": 0.58}}, {"line": "In 3d of atom 21", "is": "a metal with a share of the trapped electrons", "neighbours": "O at 2.18, 2.29, 2.35 and 2.51 Å; nearest metal Zn at 2.63 Å", "from_the_defect_Å": 2.6, "in_the_perfect_film": "O at 2.09, 2.16, 2.17, 2.17 and 2.20 Å; nearest metal Zn at 2.91 Å", "moved_from_there_Å": 1.61, "s_electrons_gained_in_r²SCAN": 0.26, "initial-state_shift_in_r²SCAN_eV": 0.26, "of_which_the_change_from_the_perfect_film_eV": -0.07, "shift_with_the_hole_eV": {"r²SCAN": -0.37, "LAK": -0.35, "HSE06": -0.46}}], "other_atoms_within_4_Å": {"columns": "the atom (and its neighbours), its distance from the defect in Å, its initial-state shift in r²SCAN, and the change in that from the perfect film, in eV", "rows": ["O 78 (InZn3) 2.09 -0.04 0.03", "Zn 52 (3 O) 2.45 0.29 -0.50", "In 19 (6 O, was 5 O) 2.50 -0.35 -0.70", "Zn 69 (4 O, was 5 O) 2.51 0.27 0.10", "Zn 55 (4 O) 2.60 -0.06 -0.26", "O 83 (InGaZn) 2.64 -0.21 -0.40", "O 131 (InZn3) 3.30 -0.21 0.04", "O 113 (InGa2) 3.45 0.21 -0.29", "O 103 (Ga2Zn, was InGa2) 3.48 -0.14 -0.61", "O 91 (InGaZn) 3.51 -0.52 -0.44", "O 111 (In2Ga, was In3Ga) 3.73 -0.61 -0.67", "O 115 (InGaZn) 3.85 -0.26 -0.17", "O 125 (In2Zn2, was In2Zn) 3.86 -0.30 0.10", "O 107 (Ga2Zn) 3.91 0.47 -0.31", "Ga 47 (4 O) 3.92 -0.11 -0.21"]}, "initial-state_shifts_in_r²SCAN_of_the_cell's_95_O_other_than_a_hydroxyl's": {"mean_change_from_the_perfect_film_of_the_10_within_4_Å_eV": -0.27, "greatest_eV": {"here": 1.21, "at_the_same_sites_in_the_perfect_film": 0.91}, "number_over_+0.8_eV": {"here": 1, "at_the_same_sites_in_the_perfect_film": 2}}, "rough_addition_to_the_shifts_beside_the_defect_if_it_were_alone,_with_no_background_or_free_carriers,_as_a_point_charge_in_the_film's_calculated_static_permittivity_eV": -0.2, "mean_seconds_for_one_hole_on_16_vCPUs,_with_the_last_two_starting_from_r²SCAN's_orbitals": {"the start in PBEsol": 255, "r²SCAN": 420, "LAK": 579, "HSE06": 2944}, "run_times": ["r²SCAN ground state, with core levels and field gradients, in VASP, 2 runs (168 to 169 atoms): 704 to 799 s each on 16 vCPUs (AMD EPYC, Intel Xeon).", "single points with a core hole in r²SCAN, then LAK, then HSE06, in VASP, 2 runs (169 atoms): 4,075 to 4,326 s each on 16 vCPUs (Intel Xeon).", "LAK ground state, with core levels and field gradients, in VASP (169 atoms): 886 s on 16 vCPUs (Intel Xeon).", "HSE06 ground state, with core levels and field gradients, in VASP (169 atoms): 3,118 s on 16 vCPUs (Intel Xeon)."]}